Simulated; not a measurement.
{"formula": "LaYCuZn", "space_group": "P4mm", "property": "magnetic ground state among collinear orders", "method": {"name": "r²SCAN", "program": "dft", "known_error": "On metals with no moment on V to Ni or in an f shell in our tests, it told rightly whether a magnet has a net moment or is an antiferromagnet in 4 of 7, gave moments to 7 of 18 that have no magnetic order, and made weak magnets' moments several times too large. Its competing phases and elements may have used any of our builds. Put on one zero, their energies agreed within 0.13 meV per atom in nine of ten, but about one magnetic run in fifty ended in another state."}, "notes": ["The moments are spins alone, and a site's is that within a sphere whose radius is about 0.4 of its atom's shortest bond.", "The polarisation is averaged over about 0.1 eV."], "caution": "Some of these results are doubtful; see the notes after them.", "structure": {"cell": {"a": 3.58, "c": 7.312}, "sites": [["La", "1a", 0, 0, 0], ["Y", "1a", 0, 0, 0.4842], ["Cu", "1b", 0.5, 0.5, 0.2765], ["Zn", "1b", 0.5, 0.5, 0.7177]], "relaxed_in": "r²SCAN", "starting_structure": "a calculated one from the Alexandria database"}, "values": {"magnetic_order": "ferromagnetic", "kind_of_order_is_decided_in_this_method": false, "net_moment_μB_per_formula_unit": 0.16, "magnetisation_T": 0.02, "site_moments_μB": {"La": 0.08}, "spin_polarisation_at_fermi_level_percent": 8, "list_of_orders": [{"order": "parallel spins", "energy_meV_per_magnetic_atom": -5.9}, {"order": "no moments", "energy_meV_per_magnetic_atom": 0}]}, "ground_state": {"method": "r²SCAN", "program": "dft", "energy_above_hull_meV_per_atom": 33}, "notes_on_the_results": {"notes": ["By their coarse meshes of k-points, the list's energies can be several meV off.", "The magnetic order is undecided, since the lowest states are too close to rank with confidence. The values are for one of them. DFT often gives a metal weak moments that the real one lacks, so this one's may not be real.", "No state is clearly lower than this one, of those found from seven collinear starts. The list's distances and energies, per La, are from rougher runs with fewer k-points, on the structure relaxed from parallel spins. With the two compared states relaxed and with the full k-points, the best other state lies 2.4 meV per La higher. One rougher run, whose opposed spins are slight within the atomic spheres, ended 2.6 meV per La below parallel spins, and isn't counted among the other states."]}}